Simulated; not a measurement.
{"formula": "Sn(BF4)I", "space_group": "C2/m", "property": "band gap", "method": {"name": "HSE06, without phonons or spin–orbit coupling, but for the values that name the coupling", "program": "dft"}, "notes": ["HSE06's band edges were sought on its k-mesh, at points where the ground state's bands lie at or near their edges, and where its own levels pointed to a narrower gap. So a place that symmetry doesn't fix is usually taken from those bands, and is only rough.", "The change that spin–orbit coupling makes to the gap is from HSE06 made self-consistent with it.", "Coordinates of k are in the reciprocal axes of the conventional cell."], "values": {"band_gap_eV": 4.07, "gap_type": "indirect", "valence_top_at": "near k = (0, 0.67, 0)", "conduction_bottom_at": "near k = (0, 0.41, 0.5)", "least_direct_gap_eV": 4.26, "least_direct_gap_at": "near k = (0, 0.48, 0.5)", "band_gap_with_spin_orbit_eV": 3.87, "least_direct_gap_with_spin_orbit_eV": 4.05}, "structure": {"cell": {"a": 11.253, "b": 7.019, "c": 7.728, "beta": 114.39}, "sites": [["Sn", "4i", 0.2059, 0, 0.1816], ["B", "4i", 0.3635, 0, 0.7588], ["I", "4i", 0.0368, 0, 0.766], ["F", "4i", 0.2716, 0, 0.5706], ["F", "4i", 0.488, 0, 0.7728], ["F", "8j", 0.1597, 0.338, 0.1467]], "relaxed_in": "r²SCAN+rVV10", "starting_structure": "a calculated one from the Alexandria database"}, "ground_state": {"method": "r²SCAN+rVV10", "program": "dft", "energy_above_hull_meV_per_atom": 31, "band_gap_eV": 3.52, "band_gap_with_spin_orbit_eV": 3.34, "magnetic_order": "none"}, "notes_on_the_results": {"on_the_method": {"known_error": "In our tests on ten ionic halides to which it gave 4 to 6 eV, HSE06 was 1.1 to 2.6 eV narrower than the measured band gap."}}, "run_times": {"this_property": ["HSE06 single point with band energies, 2 runs (14 atoms): 25 s (16 k-points, bands at 3 k-points) and 32 s (3×3×3 k-mesh, bands at 9 k-points) on 16 vCPUs (Intel Xeon).", "HSE06+SOC single point with band energies (14 atoms, 16 k-points, bands at 3 k-points): 79 s on 16 vCPUs (Intel Xeon).", "Together these used 36 vCPU-minutes."]}}